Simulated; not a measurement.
{"formula": "NaAcSe2", "space_group": "I4_1/amd", "property": "refractive index and optical absorption", "method": {"name": "r²SCAN+rVV10 by independent particles, moved to HSE06's gap, without excitons, local fields, phonons or spin–orbit coupling", "program": "dft", "known_error": "In our tests on 54 crystals with direct gaps over 1.2 eV, it missed the refractive index measured below the gap by 3% on average, while Abbe numbers were about a quarter too high, and absorption near the edge was often only half the measured."}, "notes": ["The onsets share the error of HSE06's gap. In our tests on 150 semiconductors to which it gave 1 to 4 eV, HSE06 missed the measured gap by 0.3 eV on average, and was up to about 1 eV too narrow in ionic ones.", "The remaining notes are on the crystal's structure and ground state.", "The gap in r²SCAN+rVV10 is typically 20 to 30% too narrow, by our tests."], "caution": "Some of these results are doubtful; see the notes after them.", "values": {"refractive_index_at_long_wavelengths": 2.28, "electronic_permittivity": 5.19, "refractive_index_at_589_nm": 2.41, "refractive_index_at_589_nm_by_polarisation": {"across c": 2.42, "along c": 2.4}, "birefringence_at_long_wavelengths": 0.009, "birefringence_at_589_nm": 0.013, "abbe_number": 12, "onset_of_direct_absorption_at_1_per_μm_eV": 3.4, "onset_above_band_gap_eV": 0.35, "onset_of_direct_absorption_at_10_per_μm_eV": 3.63, "direct_absorption_at_589_nm_per_μm": 0, "efficiency_of_an_ideal_solar_cell_0.5_μm_thick_by_direct_absorption_percent": 1.7}, "structure": {"origin_choice": 2, "cell": {"a": 6.18, "c": 12.679}, "sites": [["Na", "4a", 0, 0.75, 0.125], ["Ac", "4b", 0, 0.25, 0.375], ["Se", "8e", 0, 0.25, 0.1305]], "relaxed_in": "r²SCAN+rVV10", "starting_structure": "a guess, made by putting other elements into another crystal's structure, and relaxing or resizing it with learned potentials"}, "ground_state": {"method": "r²SCAN+rVV10", "program": "dft", "energy_above_hull_meV_per_atom": 0, "magnetic_order": "none"}, "notes_on_the_results": {"notes": ["Every transition is moved up by 0.41 eV, which makes the least direct gap 3.15 eV, as in HSE06. The band gap in HSE06 is 3.05 eV, and without phonons nothing is absorbed between the two.", "The transition across r²SCAN+rVV10's least direct gap, at Γ, is forbidden or nearly so: its Kane energy 2|p|²/m is under 0.01 eV. The first transition at that point whose mean Kane energy is 1 eV or more lies 0.29 eV higher.", "The polarisations' onsets lie close together: their spread, from where one reaches 1 per μm to where all do, is 0.06 eV.", "Up to 10 eV, the mean ε₂, smoothed by 0.1 eV, has peaks of 7.5 at 5.3 eV, 8.8 at 6.2 eV and 8.2 at 7.1 eV.", "Sunlight (AM1.5G) offers 1.6 mA/cm² above the band gap of 3.05 eV, of which a film 500 nm thick on a mirror, with no reflection at its front, absorbs 0.7 by direct transitions. With only the radiative loss of a perfect absorber with that gap, a film's efficiency would be 1.7%.", "Spin–orbit coupling, which is left out, narrows the least direct gap by 0.16 eV, and may move the onsets by as much."]}, "run_times": {"this_property": ["HSE06 single point with band energies (8 atoms, 75 k-points, bands at 6 k-points): 32 s on 32 vCPUs (Intel Xeon).", "r²SCAN+rVV10 single point with independent-particle optics, 2 runs (8 atoms, 75 k-points): 28 s (1 k-point for the optics, 43 empty bands) and 2.7 min (67 empty bands, k·p interpolation between the k-points) on 4 vCPUs (Intel Xeon).", "Together these used 30 vCPU-minutes."]}}